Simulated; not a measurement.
{"step": "Al(C2H5)3Cl* + Ti(N(CH3)2)2Cl* → Ti(N(CH3)2)2(C2H5)Cl* + Al(C2H5)2Cl*", "face": "γ-TiAl(110)", "about": "Part of a network of reactions for the thermal atomic layer deposition of TiAl on itself. The slab was cut from the crystal at rev-vdW-DF2's lattice (a = 2.808, c = 4.064 Å), and is 8.4 Å thick, with its lowest 57% of atoms held and Al outermost. Its indices are those of the usual four-atom cell, whose a is √2 times that one. In rev-vdW-DF2 it had the lowest surface energy, by only 1 to 3%, of 8 endings of 5 low-index faces that aren't polar, each in its smallest cell, at chemical potentials midway between those of the film's equilibria with its two neighbouring solids. In rev-vdW-DF2's tests of this slab with Cl, CO and an adatom, a finer k-mesh than the energies' moved an energy of adsorption by up to 0.02 eV (1.3%), a wider cell (where the site was the same) by 0.02 eV (1.4%), and more held layers by 0.09 eV (6.0%), where the percentages are of those energies' mean size. The film is taken to be this form of the crystal, though it may grow in another, or be amorphous. The clean slab has no moment in rev-vdW-DF2, but r²SCAN+rVV10 has a magnetic state that is 5 meV an atom lower, which isn't used.", "method": "Plane-wave PAW DFT in our DFT code. rev-vdW-DF2 made the structures and vibrations, from starts that learned potentials proposed, and r²SCAN+rVV10, optB88-vdW and RPBE are single points on those structures. optB88-vdW is close kin to rev-vdW-DF2, so their agreement shows little, and RPBE has no dispersion, so it binds large fragments too weakly. A star marks what is adsorbed. Each fragment is alone in its cell on a clean face, where a film that grows is crowded and rough. Energies are electronic, with no zero-point energy unless they say so. The slab is Al64Ti48, with its lowest 64 atoms held, in a cell of 1.83 nm² by 30 Å, with a dipole correction. Its k-mesh is 2×2 shifted for structures and 2×2 shifted for energies, which are extrapolated from a Gaussian smearing of 0.2 eV. Each energy had a search for lower electronic states. rev-vdW-DF2's also tested for a magnet, and the other methods have spin only where it found one. Wavenumbers are with the slab held still, so by the reduced mass the stretch of a bond to one of its atoms is too low, by up to about half where that atom is much the lighter. Reactants and products are each at their lowest found, and apart, from runs that aren't among those timed here. Atoms count as bonded within 1.22 times the sum of their covalent radii plus 0.1 Å, and hollows of different stacking aren't told apart.", "search": "The learned potential PET-MAD began 18 scans and 40 guesses with the bonds half made, and refined the lowest, which it also tried at 24 other places. Another learned potential climbed from 32 copies of the lowest tops. DFT tried 3 of the lowest paths, and a lower one may exist. Moves between sites and conformers are taken to be faster than the step. One calculator jumped between all these structures, which is the likely cause of any warning on its trajectory's energy.", "known_errors": ["Against 15 barriers of small molecules on Ru, Rh, Ir and NiAl, derived from measurements (three are those of functionals that match molecular beams, one of them RPBE), the mean absolute error was 0.41 eV (46% of the mean size) in rev-vdW-DF2, 0.50 (55%) in r²SCAN+rVV10, 0.35 (39%) in optB88-vdW and 0.16 (18%) in RPBE. On average rev-vdW-DF2 put the 7 from the gas 0.56 eV (77%) too low, the 5 splittings on the surface 0.29 eV (31%) too low and the 3 recombinations 0.28 eV (22%) too high. In rev-vdW-DF2, 29 differences between them of over 0.2 eV (0.87 on average) were 58% off, and 86% had the right sign. So rev-vdW-DF2 missed our pass mark (0.2 eV and 25%, with differences under 50% off and 85% right in sign). RPBE met it. Trends between faces are barely tested. No measured case had a halogen, a precursor or a large ligand, or was on Mo or a silicide.", "In all 26 whole reactions that were checked against tabulated enthalpies (of metal halides, carbonyls and RuO₄), all four methods put the way from the gaseous precursor to the film too far uphill, by a mean 1.6 to 1.9 eV a molecule (47% to 57% of the mean size). Their spread doesn't show this error, and how it's shared among the steps is unknown.", "A random 162 steps were searched again on PET-MAD alone, about three times as hard and from another seed. In rev-vdW-DF2 its top was over 0.1 eV lower (about 14% of a typical barrier) in 24, and that much higher in 11. Only 10 of the lower ones were converged saddles that lead to the products, and those were at most 0.5 eV lower.", "As a test of the program alone, VASP made r²SCAN+rVV10 single points on the same structures for 1099 steps of smaller fragments without spin. Its barriers differed from our DFT code's by a mean 0.004 eV (0.6% of their mean size), and by at most 0.03."], "outcome": "The top is a saddle that was converged on DFT's forces, with a negative curvature along its mode. DFT relaxations from its two sides gave the structures before and after it. Those could stop at 0.05 eV/Å, so either may be a shelf and no true minimum. It's the highest point of a path of several stages, not all of which DFT followed. This stage only stretches the bond past its limit, and the step then ends over a later saddle, 0.13 eV lower in rev-vdW-DF2.", "top_above_the_reactants_eV": {"rev-vdW-DF2": 1.2, "r²SCAN+rVV10": 1.24, "optB88-vdW": 1.21, "RPBE": 1.54, "range": "0.34 eV, 26% of their mean size (0.04 eV without RPBE)"}, "reaction_energy_eV": {"rev-vdW-DF2": -0.41, "r²SCAN+rVV10": -0.59, "optB88-vdW": -0.24, "RPBE": 0.26, "range": "0.85 eV, 227% of their mean size (0.35 eV without RPBE)", "signs": "differ, but only by RPBE's"}, "rates": {"about": "By transition-state theory, at kT/h over the highest in free energy of the top and the two sides, with no tunnelling, diffusion or count of equivalent paths. Where two fragments meet, a constant is per site, and is to be multiplied by both coverages. The adsorbate's atoms vibrate harmonically on a rigid slab, with imaginary modes and those under 50 cm⁻¹ raised to that, which understates the entropy of what is loosely bound.", "°C": [200, 300, 400], "forward": {"rev-vdW-DF2_zero_point_change_to_the_top_eV": -0.02, "rev-vdW-DF2_prefactor_over_the_top_at_300_°C_per_s": "2.1e+12", "log10_rate_constant_per_s": {"rev-vdW-DF2": [-0.2, 2.0, 3.5], "r²SCAN+rVV10": [-0.6, 1.6, 3.3], "optB88-vdW": [-0.3, 1.9, 3.5], "RPBE": [-3.9, -1.0, 1.0], "range": [3.7, 3.0, 2.5], "range_without_RPBE": [0.4, 0.4, 0.2]}}, "backward": {"rev-vdW-DF2_zero_point_change_to_the_top_eV": -0.09, "rev-vdW-DF2_prefactor_over_the_top_at_300_°C_per_s": "9.3e+14", "log10_rate_constant_per_s": {"rev-vdW-DF2": [-1.3, 1.6, 3.7], "r²SCAN+rVV10": [-3.7, -0.3, 2.0], "optB88-vdW": [0.4, 3.0, 4.8], "RPBE": [2.3, 4.6, 6.2], "range": [6.0, 4.9, 4.2], "range_without_RPBE": [4.1, 3.3, 2.8]}}}, "in_rev-vdW-DF2": {"apart": {"Al(C2H5)3Cl*": "C to 1 Al; Cl to 1 Al", "Ti(N(CH3)2)2Cl*": "Ti to 4 Al and 1 Ti; N to 1 Al (×2)", "Al(C2H5)2Cl*": "Al to 4 Al and 1 Ti; C to 1 Al; Cl to 1 Al", "Ti(N(CH3)2)2(C2H5)Cl*": "Ti to 4 Al and 1 Ti; C to 1 Al; N to 1 Al (×2); Cl to 1 Al"}, "along_the_path": {"before": {"eV_against_the_top_on_the_structures_mesh": -0.67, "parting_Al1–C2_Å": 2.06, "forming_C2–Ti24_Å": 5.35, "bonded": "Ti to 4 Al and 1 Ti; N to 1 Al; Cl to 1 Al"}, "top": {"eV_against_the_top_on_the_structures_mesh": 0.0, "parting_Al1–C2_Å": 2.2, "forming_C2–Ti24_Å": 3.98, "bonded": "C to 1 Al; Ti to 4 Al and 1 Ti; N to 1 Al; Cl to 1 Al"}, "after": {"eV_against_the_top_on_the_structures_mesh": -0.14, "parting_Al1–C2_Å": 2.79, "forming_C2–Ti24_Å": 3.54, "bonded": "C to 1 Al; Ti to 4 Al and 1 Ti; N to 1 Al; Cl to 1 Al"}}, "at_the_top": {"bonds_to_the_slab_Å": {"C2–Al(s)": [2.43], "Ti24–Al(s)": [2.85, 2.96, 3.07, 3.2], "Ti24–Ti(s)": [2.89], "N29–Al(s)": [2.01], "Cl43–Al(s)": [2.4]}, "own_bonds_Å": {"Al1–C2": 2.2, "C2–C5": 1.51, "Al1–C9": 2.0, "C9–C12": 1.53, "Al1–C16": 1.99, "C16–C19": 1.53, "Al1–Cl23": 2.19, "Ti24–N29": 2.12, "C25–N29": 1.48, "N29–C30": 1.48, "Ti24–N38": 1.89, "C34–N38": 1.45, "Ti24–C39": 2.63, "N38–C39": 1.47, "Ti24–Cl43": 2.41}, "bader_charge_e": -1.31, "bader_charges_e": {"Al1": 2.28, "C2": -0.75, "C5": -0.02, "C9": -0.63, "C12": 0.04, "C16": -0.63, "C19": 0.04, "Cl23": -0.83, "Ti24": 1.42, "C25": 0.28, "N29": -1.36, "C30": 0.29, "C34": 0.34, "N38": -1.09, "C39": 0.28, "Cl43": -0.76}, "work_function_eV": {"clean": 4.27, "with_it": 4.55}, "d_band_centre_of_the_bonded_atoms_when_clean_eV": 1.13, "largest_move_of_a_slab_atom_Å": 0.31, "wavenumbers_cm-1": "334i 23 30 37 46 55 58 62 69 78 81 89 98 103 105 108 116 141 143 154 172 175 181 190 199 203 210 220 222 237 242 263 268 271 281 288 297 309 314 319 344 358 384 408 493 525 552 561 566 586 646 766 825 882 886 890 892 912 934 992 1000 1011 1013 1022 1031 1048 1067 1086 1097 1117 1131 1134 1144 1165 1196 1211 1217 1228 1334 1357 1360 1364 1375 1381 1383 1397 1399 1406 1411 1414 1417 1421 1431 1437 1439 1442 1445 1450 1451 1454 1454 1468 2774 2790 2827 2856 2856 2875 2879 2897 2901 2905 2915 2920 2928 2932 2945 2950 2952 2959 2966 2970 2980 2986 2991 2993 3010 3036 3127", "structure_Å": "Al1 0.00 0.00 3.79; C2 -0.95 -1.36 2.35; H3 -1.92 -1.15 2.79; H4 -0.51 -0.65 1.64; C5 -0.25 -2.66 2.67; H6 0.83 -2.60 2.45; H7 -0.33 -2.92 3.74; H8 -0.64 -3.56 2.13; C9 -0.44 1.83 3.12; H10 0.49 2.21 2.66; H11 -1.16 1.71 2.28; C12 -1.00 2.89 4.08; H13 -1.20 3.86 3.58; H14 -1.93 2.55 4.55; H15 -0.29 3.09 4.90; C16 1.96 -0.38 3.76; H17 2.22 -0.54 2.69; H18 2.44 0.58 4.02; C19 2.57 -1.50 4.62; H20 2.18 -2.49 4.34; H21 2.33 -1.35 5.68; H22 3.67 -1.55 4.52; Cl23 -1.05 -0.55 5.63; Ti24 -4.78 -2.25 1.75; C25 -6.22 0.15 2.72; H26 -6.30 -0.16 3.78; H27 -7.02 -0.33 2.15; H28 -6.38 1.25 2.69; N29 -4.88 -0.17 2.17; C30 -3.87 0.56 2.96; H31 -3.76 0.15 3.98; H32 -2.90 0.53 2.45; H33 -4.16 1.62 3.04; C34 -3.00 -4.51 3.09; H35 -3.67 -5.32 3.43; H36 -2.20 -4.41 3.85; H37 -2.55 -4.81 2.13; N38 -3.73 -3.27 2.94; C39 -4.10 -2.72 4.24; H40 -4.77 -1.84 4.14; H41 -4.65 -3.46 4.84; H42 -3.21 -2.38 4.80; Cl43 -6.90 -3.14 2.49; Al(s) -2.18 -1.56 0.27; Ti(s) -4.58 -2.36 -1.13; Al(s) -7.00 -3.33 0.11; Al(s) -4.59 0.14 0.21; Al(s) -4.73 -4.92 -0.02"}}, "notes": ["Whatever has over nine atoms other than H is in a wider cell than the rest. Each energy is taken against its own cell's clean slab."], "run_times": ["a search for a fragment's poses with the learned potential PET-MAD (135 atoms): 1,259 s on 16 vCPUs (AMD EPYC).", "a search for a step's saddles with the learned potential PET-MAD (155 atoms): 5,061 s on 16 vCPUs (Intel Xeon).", "rev-vdW-DF2 search for a saddle and its ends in our DFT code, with the learned potential PET-MAD choosing the steps, 5 runs (155 atoms): 1,057 to 9,540 s each on 16 vCPUs (Intel Xeon).", "rev-vdW-DF2 relaxation of a slab in our DFT code (112 atoms): 58 s on 16 vCPUs (AMD EPYC).", "rev-vdW-DF2 single point on a slab in our DFT code, with a search for lower electronic states, 3 runs (112 to 155 atoms): 33 to 1,476 s each on 16 vCPUs (AMD EPYC, Intel Xeon).", "r²SCAN+rVV10 single point on a slab in our DFT code, with a search for lower electronic states, 2 runs (112 to 155 atoms): 129 to 282 s each on 16 vCPUs (AMD EPYC).", "optB88-vdW single point on a slab in our DFT code, with a search for lower electronic states, 2 runs (112 to 155 atoms): 51 to 82 s each on 16 vCPUs (AMD EPYC, Intel Xeon).", "RPBE single point on a slab in our DFT code, with a search for lower electronic states, 2 runs (112 to 155 atoms): 91 to 94 s each on 16 vCPUs (AMD EPYC, Intel Xeon).", "searches for saddles and their ends with a learned potential, and not DFT (155 atoms): 52 s on one shared H100.", "rev-vdW-DF2 force constants of an adsorbate by finite differences in our DFT code, 8 runs (155 atoms): 1,189 to 2,563 s each on 16 vCPUs (AMD EPYC, Intel Xeon)."]}